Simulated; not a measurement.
{"material": "amorphous SiO₂/largely crystalline HfO₂ with an oxide layer of 75% Sn and 25% Lu", "family": "dipole layers between amorphous silica and largely crystalline hafnia", "design": {"dopant": "Lu", "codopant": "Sn", "share": 75}, "added_cations_1e14_per_cm2": {"Lu": 1.81, "Sn": 5.44}, "method": "Learned potentials made this structure. NEP89 quenched the two films, and PET-MAD relaxed them, and then, with every mass set to 25 u, melted the middle of the stack at 5000 K, held it at 3200 K for 4.5 ps, cooled it to 1400 K in 9 ps and then to 100 K, and relaxed it. r²SCAN at 500 eV (PAW, Γ point, dipole correction) then relaxed it for up to 12 steps, towards 0.12 eV/Å. Atoms tagged 0 stayed where the potentials put them, and those tagged 2 moved as one body. The undoped stacks' and crystalline oxides' values were calculated beforehand in the DFT code, with the same PAW files. A threshold shift is the vacuum step of a blank, which is the same stack with a layer of HfO₂, less this stack's.", "check_against_measurements": "This method missed its check: for six elements, differences between mean shifts were 0.32 V off, where 0.25 was allowed and predicting no change gives 0.44. That supports a large change's direction, and not its size. The other quantities are unchecked. No measured shift was compared for Lu. No measured shift was compared for Sn.", "limits": "There is no silicon channel, gate metal or fixed charge, and the layer was put at the interface by hand. The potentials have no explicit long-range electrostatics. PET-MAD's energies favour large dipoles more than r²SCAN's do, so it probably exaggerates differences between layers. The slab's free faces can set its gap. The melt's height is fixed by an assumed volume for each oxide, which the added thickness mostly repeats.", "note": "This is one small glass. Its step scatters from glass to glass by 0.6 to 1.2 V, depending on the layer, so only the mean of many is a prediction. A state's shares are as the DFT code divides it among the atoms, and another division would give other shares.", "zero_of_the_shifts": "The blank only adds HfO₂ to HfO₂, which should shift nothing, yet its vacuum step lies 0.26 ± 0.05 V from that of the stack with no layer, for an unknown cause. So the zero of these shifts is unsure by about that much, and those from the blank were mostly more negative than the measured ones. This layer's mean shift is negative from the blank and positive from the stack with no layer, so the calculation doesn't show which way it moves a threshold.", "threshold_shift_of_all_cells_V": {"mean": -0.09, "standard_error": 0.071, "cells": 122, "mean_from_the_stack_with_no_layer": 0.162}, "r2SCAN": {"vacuum_step_hafnia_less_silica_eV": -2.393, "slab_gap_eV": 2.712, "highest_filled_state_shares": {"Si": 0.0, "O": 0.95, "Hf": 0.0, "Sn": 0.02, "Lu": 0.02}, "lowest_empty_state_shares": {"Si": 0.01, "O": 0.59, "Hf": 0.07, "Sn": 0.32, "Lu": 0.01}, "threshold_shift_V": 0.552, "largest_force_left_eV_per_angstrom": 0.079, "dopants": {"Lu": {"effective_coordination_number": 4.95, "oxygen_bond_angstrom": 2.182, "share_of_its_oxygens_on_Si": 0.36, "share_of_its_oxygens_on_Hf": 0.36}, "Sn": {"effective_coordination_number": 5.39, "oxygen_bond_angstrom": 2.074, "share_of_its_oxygens_on_Si": 0.32, "share_of_its_oxygens_on_Hf": 0.56}}, "Si_O_Si_bridges": 41, "oxygens_on_one_Si": 14, "O_O_bonds": 0}, "structure_from_the_learned_potentials": {"cell_angstrom": [10.5, 10.5, 29.0], "elements": "Si O O O O Si Si O O O Si O Si O O Si Si O Si Si O O O O O O O Si O O Si O O O O O O O Si O Si Si O O Si O Si O O O O Si O O O O Si O O O Si O O Si O O Si O O Si Si Si O O O O Hf O O Hf Hf O O O O O Hf O O O O O Hf O O O Hf O O O O O O Hf O O Hf Hf Hf O O O O O Hf O O Hf Hf Hf O O Hf O O Hf O O O O Hf Hf O O Hf O Hf O Hf Hf O Hf Hf O O O O Sn Sn Lu O O O O O Sn Sn Sn Lu O O O O O Sn O O", "tags": "11111010010010001101010101001101001111001001101010010010000111100101101111211121121112111212112221221111212212122111111222222121212211222212222211111111111111111111111", "positions_angstrom": [[8.844, 1.605, 16.761], [7.481, 8.124, 11.396], [2.326, 8.282, 10.664], [5.727, 9.228, 12.98], [6.642, 5.012, 12.658], [1.683, 9.349, 5.841], [9.539, 6.038, 9.437], [3.358, 4.165, 8.436], [4.925, 0.256, 5.598], [9.372, 6.45, 10.965], [9.61, 0.079, 6.025], [5.833, 0.377, 8.065], [3.878, 2.103, 11.349], [0.012, 7.313, 8.717], [5.95, 8.423, 5.269], [5.747, 9.278, 8.335], [8.665, 3.098, 9.654], [5.243, 0.805, 14.635], [7.364, 8.308, 6.113], [6.66, 3.649, 11.796], [2.105, 6.207, 7.684], [10.379, 1.814, 12.893], [8.967, 1.576, 5.847], [8.604, 0.457, 17.953], [4.511, 8.769, 7.389], [5.605, 9.074, 9.956], [7.072, 8.589, 7.696], [4.584, 9.181, 5.795], [9.191, 1.948, 10.674], [4.277, 0.703, 12.007], [1.116, 0.447, 8.146], [5.12, 3.133, 11.635], [8.209, 4.13, 6.537], [3.106, 8.949, 5.117], [1.249, 3.574, 14.151], [9.11, 7.488, 13.357], [7.328, 3.78, 10.31], [3.534, 8.907, 15.069], [8.014, 2.541, 6.769], [8.266, 6.064, 8.437], [9.046, 7.837, 11.778], [0.682, 6.831, 7.312], [0.907, 7.991, 6.234], [8.186, 0.242, 12.693], [5.895, 8.476, 11.485], [1.533, 2.036, 8.131], [8.873, 1.632, 12.251], [8.243, 2.182, 8.341], [2.223, 5.719, 10.572], [2.145, 10.183, 7.152], [6.48, 2.259, 6.361], [1.248, 9.442, 11.041], [10.131, 0.107, 7.582], [10.202, 5.732, 6.656], [7.688, 2.697, 12.647], [7.892, 6.78, 5.944], [8.597, 5.654, 6.888], [3.987, 2.076, 7.171], [8.492, 9.428, 5.705], [9.771, 4.354, 9.444], [1.416, 2.248, 13.181], [3.978, 6.548, 9.254], [6.51, 9.249, 16.107], [5.31, 1.259, 6.802], [0.48, 10.253, 5.146], [3.622, 1.968, 9.761], [3.064, 2.584, 8.369], [1.201, 10.41, 9.7], [4.632, 7.389, 11.642], [2.675, 5.5, 9.004], [3.363, 7.065, 10.655], [7.014, 5.121, 14.263], [1.816, 10.084, 12.425], [5.872, 2.737, 17.906], [1.955, 9.344, 22.069], [1.175, 7.388, 14.141], [1.549, 2.602, 15.999], [3.724, 8.02, 20.156], [8.954, 9.344, 22.067], [5.545, 2.384, 15.888], [2.005, 6.758, 19.787], [3.706, 9.018, 23.881], [3.739, 0.289, 20.252], [3.456, 6.258, 16.232], [0.825, 9.314, 16.271], [1.951, 1.372, 21.867], [0.159, 4.261, 18.479], [0.307, 7.97, 19.82], [1.756, 2.823, 18.087], [5.454, 4.093, 22.067], [7.242, 0.261, 20.206], [8.955, 4.096, 22.071], [5.404, 6.767, 19.724], [3.633, 3.056, 16.412], [3.704, 1.326, 23.822], [0.204, 6.578, 23.832], [3.706, 10.457, 22.351], [9.0, 8.454, 18.174], [7.205, 6.576, 23.827], [1.956, 4.096, 22.066], [2.063, 0.114, 18.338], [7.143, 5.51, 20.229], [3.775, 2.735, 19.606], [5.538, 1.548, 19.732], [0.207, 3.766, 23.881], [7.243, 2.816, 20.045], [5.454, 7.872, 23.457], [0.204, 10.459, 22.352], [7.215, 4.223, 18.62], [7.203, 3.767, 23.883], [5.473, 5.274, 18.235], [0.204, 9.02, 23.88], [8.952, 1.373, 21.871], [2.208, 8.064, 18.084], [3.649, 4.193, 18.191], [10.458, 6.86, 16.24], [0.206, 5.51, 20.209], [8.899, 1.53, 19.785], [8.967, 6.961, 19.715], [8.954, 7.873, 23.458], [8.956, 6.624, 21.873], [3.706, 6.576, 23.829], [5.454, 2.621, 23.457], [5.452, 1.372, 21.871], [0.204, 1.326, 23.824], [1.916, 1.596, 19.719], [7.203, 9.018, 23.882], [5.438, 0.083, 18.311], [5.452, 6.62, 21.874], [0.088, 2.756, 19.913], [8.955, 2.621, 23.457], [1.954, 7.874, 23.461], [7.54, 1.624, 15.811], [3.733, 5.456, 20.168], [0.205, 5.211, 22.358], [5.456, 9.343, 22.065], [3.706, 5.21, 22.356], [7.205, 1.325, 23.828], [3.747, 9.395, 18.722], [7.205, 5.208, 22.355], [1.953, 6.624, 21.876], [1.955, 2.621, 23.453], [7.206, 10.459, 22.354], [3.704, 3.767, 23.881], [5.171, 8.016, 18.007], [10.206, 8.903, 11.32], [2.431, 2.592, 11.978], [7.047, 10.252, 14.317], [10.018, 8.403, 14.901], [5.132, 7.549, 15.801], [0.095, 0.208, 20.003], [8.82, 2.889, 17.895], [6.074, 3.983, 15.035], [6.552, 6.543, 14.802], [10.352, 1.548, 16.24], [2.018, 7.566, 15.982], [3.546, 10.294, 13.597], [0.367, 9.347, 18.281], [10.48, 5.335, 14.669], [0.458, 4.219, 16.452], [8.832, 9.886, 15.161], [8.546, 4.786, 14.585], [1.957, 5.316, 18.368], [2.231, 1.328, 14.338], [7.12, 9.343, 18.056], [7.115, 7.978, 19.668], [8.886, 5.427, 18.359]]}, "structure_after_r2SCAN": {"cell_angstrom": [10.5, 10.5, 29.0], "elements": "Si O O O O Si Si O O O Si O Si O O Si Si O Si Si O O O O O O O Si O O Si O O O O O O O Si O Si Si O O Si O Si O O O O Si O O O O Si O O O Si O O Si O O Si O O Si Si Si O O O O Hf O O Hf Hf O O O O O Hf O O O O O Hf O O O Hf O O O O O O Hf O O Hf Hf Hf O O O O O Hf O O Hf Hf Hf O O Hf O O Hf O O O O Hf Hf O O Hf O Hf O Hf Hf O Hf Hf O O O O Sn Sn Lu O O O O O Sn Sn Sn Lu O O O O O Sn O O", "tags": "11111010010010001101010101001101001111001001101010010010000111100101101111211121121112111212112221221111212212122111111222222121212211222212222211111111111111111111111", "positions_angstrom": [[8.724, 2.068, 16.332], [7.437, 8.132, 11.345], [2.294, 8.305, 10.691], [5.697, 9.279, 12.928], [6.647, 5.208, 12.37], [1.683, 9.349, 5.841], [9.552, 6.054, 9.406], [3.358, 4.165, 8.436], [4.925, 0.256, 5.598], [9.364, 6.452, 10.941], [9.61, 0.079, 6.025], [5.833, 0.377, 8.065], [3.886, 2.172, 11.243], [0.012, 7.313, 8.717], [5.95, 8.423, 5.269], [5.747, 9.278, 8.335], [8.68, 3.173, 9.566], [5.097, 1.004, 14.438], [7.364, 8.308, 6.113], [6.639, 3.779, 11.62], [2.105, 6.207, 7.684], [10.315, 1.876, 12.79], [8.967, 1.576, 5.847], [8.509, 0.954, 17.555], [4.511, 8.769, 7.389], [5.557, 9.078, 9.946], [7.072, 8.589, 7.696], [4.584, 9.181, 5.795], [9.241, 2.064, 10.585], [4.238, 0.766, 11.911], [1.116, 0.447, 8.146], [5.101, 3.226, 11.542], [8.209, 4.13, 6.537], [3.106, 8.949, 5.117], [1.142, 3.846, 13.746], [9.118, 7.524, 13.264], [7.313, 3.858, 10.144], [3.455, 9.138, 14.961], [8.014, 2.541, 6.769], [8.266, 6.064, 8.437], [8.996, 7.861, 11.68], [0.682, 6.831, 7.312], [0.907, 7.991, 6.234], [8.034, 0.392, 12.421], [5.848, 8.49, 11.462], [1.533, 2.036, 8.131], [8.822, 1.76, 12.114], [8.243, 2.182, 8.341], [2.199, 5.735, 10.57], [2.145, 10.183, 7.152], [6.48, 2.259, 6.361], [1.206, 9.465, 11.012], [10.131, 0.107, 7.582], [10.202, 5.732, 6.656], [7.672, 2.864, 12.503], [7.892, 6.78, 5.944], [8.597, 5.654, 6.888], [3.987, 2.076, 7.171], [8.492, 9.428, 5.705], [9.824, 4.392, 9.395], [1.33, 2.438, 12.921], [3.962, 6.566, 9.265], [6.484, 9.526, 15.859], [5.31, 1.259, 6.802], [0.48, 10.253, 5.146], [3.701, 1.922, 9.68], [3.064, 2.584, 8.369], [1.189, 10.421, 9.689], [4.586, 7.405, 11.657], [2.675, 5.5, 9.004], [3.326, 7.081, 10.656], [6.981, 5.332, 13.979], [1.712, 10.185, 12.383], [5.846, 3.171, 17.469], [1.822, 9.874, 21.599], [1.211, 7.687, 13.841], [1.457, 2.979, 15.648], [3.585, 8.563, 19.764], [8.821, 9.874, 21.597], [5.392, 2.677, 15.552], [1.87, 7.291, 19.352], [3.573, 9.548, 23.411], [3.606, 0.82, 19.784], [3.42, 6.47, 16.04], [0.776, 9.706, 15.885], [1.818, 1.901, 21.397], [0.012, 4.788, 17.989], [0.198, 8.513, 19.372], [1.647, 3.384, 17.677], [5.321, 4.622, 21.597], [7.116, 0.729, 19.704], [8.822, 4.626, 21.601], [5.271, 7.255, 19.28], [3.527, 3.451, 16.018], [3.571, 1.855, 23.352], [0.07, 7.107, 23.362], [3.573, 10.987, 21.881], [8.897, 8.965, 17.772], [7.072, 7.106, 23.357], [1.823, 4.626, 21.596], [1.943, 0.65, 17.861], [7.012, 6.012, 19.777], [3.687, 3.267, 19.084], [5.379, 2.094, 19.249], [0.074, 4.296, 23.41], [7.129, 3.322, 19.617], [5.321, 8.401, 22.987], [0.071, 10.989, 21.882], [7.094, 4.719, 18.166], [7.07, 4.296, 23.412], [5.388, 5.767, 17.762], [0.071, 9.549, 23.41], [8.819, 1.902, 21.4], [2.129, 8.54, 17.67], [3.478, 4.851, 17.588], [10.431, 7.199, 15.926], [0.052, 6.048, 19.756], [8.796, 2.08, 19.335], [8.861, 7.46, 19.256], [8.821, 8.402, 22.988], [8.823, 7.153, 21.403], [3.573, 7.106, 23.359], [5.321, 3.15, 22.987], [5.319, 1.901, 21.401], [0.071, 1.856, 23.354], [1.851, 2.141, 19.252], [7.07, 9.547, 23.412], [5.293, 0.593, 17.826], [5.319, 7.149, 21.404], [-0.05, 3.295, 19.439], [8.822, 3.15, 22.986], [1.821, 8.403, 22.991], [7.426, 1.923, 15.388], [3.592, 5.982, 19.669], [0.072, 5.741, 21.888], [5.322, 9.872, 21.595], [3.572, 5.739, 21.886], [7.072, 1.855, 23.358], [3.623, 9.882, 18.277], [7.072, 5.738, 21.885], [1.82, 7.153, 21.406], [1.822, 3.151, 22.983], [7.073, 10.989, 21.884], [3.571, 4.297, 23.411], [4.985, 8.464, 17.643], [10.154, 8.94, 11.272], [2.389, 2.675, 11.734], [6.951, 10.507, 14.085], [10.028, 8.741, 14.585], [5.145, 7.83, 15.522], [-0.014, 0.739, 19.559], [8.681, 3.39, 17.404], [5.956, 4.235, 14.671], [6.547, 6.752, 14.549], [10.25, 1.949, 15.89], [1.95, 7.814, 15.72], [3.404, 10.505, 13.5], [0.241, 9.891, 17.837], [10.378, 5.683, 14.21], [0.398, 4.635, 15.995], [8.769, 10.149, 14.837], [8.488, 4.932, 14.341], [1.755, 5.877, 17.922], [2.166, 1.609, 14.132], [7.044, 9.905, 17.766], [6.994, 8.467, 19.244], [8.742, 5.933, 17.903]]}, "run_times": ["melt and quench of 2 cells with the learned potential PET-MAD, 64 runs (167 atoms): 2,305 to 6,877 s each on 4 vCPUs (AMD EPYC, Intel Xeon).", "r²SCAN relaxation, 128 runs (167 atoms): 154 to 1,148 s each on 16 vCPUs (AMD EPYC, Intel Xeon).", "HSE06 single point, 4 runs (167 atoms): 559 to 958 s each on 16 vCPUs (AMD EPYC, Intel Xeon)."]}